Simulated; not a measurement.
{"formula": "Fe3O2F4", "space_group": "Cmmm", "property": "magnetic ground state among collinear orders", "method": {"name": "r²SCAN+U (U = 2.5 eV on Fe)", "program": "dft", "known_error": "On oxides and halides with a U in our tests, it told rightly whether a magnet has a net moment or is an antiferromagnet in 158 of 184, missed measured ordered moments by 0.3 μB on average, and gave an order to 10 of 11 that really have none. Its competing phases and elements may have used any of our builds. Put on one zero, their energies agreed within 0.13 meV per atom in nine of ten, but about one magnetic run in fifty ended in another state."}, "notes": ["The moments are spins alone, and a site's is that within a sphere whose radius is about 0.4 of its atom's shortest bond.", "A label such as Fe1 counts that element's sites, in the structure's order.", "In our tests on five chlorides and bromides, the gap in r²SCAN with a U was up to 1.5 eV too narrow. We have tested no fluoride, whose gap may be several eV too narrow."], "caution": "Some of these results are doubtful; see the notes after them.", "values": {"magnetic_order": "ferrimagnetic", "kind_of_order_is_decided_in_this_method": true, "net_moment_μB_per_formula_unit": 1.0, "magnetisation_T": 0.12, "site_moments_μB": {"Fe1": 3.94, "Fe2": -4.02, "Fe3": 3.96, "Fe4": -3.32, "O1": -0.06, "O2": 0.25, "F1": 0.08, "F2": 0.04}, "list_of_orders": [{"order": "the ground state's order (spins opposed in none of the Fe1–Fe1 pairs at 3.10 Å, all of the Fe3–Fe4 pairs at 3.48 Å, all of the Fe1–Fe2 pairs at 3.62 Å, all of the Fe3–Fe4 pairs at 3.62 Å, all of the Fe1–Fe4 pairs at 3.81 Å and all of the Fe2–Fe3 pairs at 3.85 Å)", "energy_meV_per_magnetic_atom": -120}, {"order": "spins opposed in none of the Fe1–Fe1 pairs at 3.10 Å, all of the Fe3–Fe4 pairs at 3.48 Å, all of the Fe1–Fe2 pairs at 3.62 Å, all of the Fe3–Fe4 pairs at 3.62 Å, none of the Fe1–Fe4 pairs at 3.81 Å and none of the Fe2–Fe3 pairs at 3.85 Å", "energy_meV_per_magnetic_atom": -106}, {"order": "spins opposed in none of the Fe1–Fe1 pairs at 3.10 Å, all of the Fe3–Fe4 pairs at 3.48 Å, all of the Fe1–Fe2 pairs at 3.62 Å, none of the Fe3–Fe4 pairs at 3.62 Å, all of the Fe1–Fe4 pairs at 3.81 Å and none of the Fe2–Fe3 pairs at 3.85 Å", "energy_meV_per_magnetic_atom": -98}, {"order": "spins opposed in all of the Fe1–Fe1 pairs at 3.10 Å, half of the Fe3–Fe4 pairs at 3.48 Å, half of the Fe1–Fe2 pairs at 3.62 Å, half of the Fe3–Fe4 pairs at 3.62 Å, half of the Fe1–Fe4 pairs at 3.81 Å and half of the Fe2–Fe3 pairs at 3.85 Å", "energy_meV_per_magnetic_atom": -85}, {"order": "parallel spins", "energy_meV_per_magnetic_atom": 0}]}, "structure": {"cell": {"a": 6.524, "b": 20.107, "c": 3.083}, "sites": [["Fe", "2a", 0, 0, 0], ["Fe", "2c", 0.5, 0, 0.5], ["Fe", "4i", 0, 0.325, 0], ["Fe", "4j", 0, 0.1725, 0.5], ["O", "4g", 0.2965, 0, 0], ["O", "4j", 0, 0.2684, 0.5], ["F", "4j", 0, 0.0672, 0.5], ["F", "4j", 0, 0.3964, 0.5], ["F", "8p", 0.2065, 0.1594, 0]], "relaxed_in": "r²SCAN+U (U = 2.5 eV on Fe)", "starting_structure": "a calculated one from the Materials Project"}, "ground_state": {"method": "r²SCAN+U", "program": "dft", "energy_above_hull_meV_per_atom": 58}, "notes_on_the_results": {"notes": ["By their coarse meshes of k-points, the list's energies can be several meV off.", "Another structure of this formula, one from the Materials Project in space group C2, lies 22 meV per atom below the crystal.", "Spins are parallel out to 3.08 Å, and opposed in all of the Fe3–Fe4 pairs at 3.43 Å and in all of the Fe1–Fe2 pairs at 3.61 Å.", "This is the lowest state found from 41 collinear starts. The list's distances and energies, per Fe, are from rougher runs with fewer k-points, on the structure relaxed from parallel spins. With the two compared states relaxed and with the full k-points, this state lies 126 meV per Fe below parallel spins. The list leaves out further states, from −98 up.", "The electrons with a U may settle in several states, and this is the lowest that a search found in this cell."]}}